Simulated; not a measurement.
{"formula": "K2ErBiTe4", "space_group": "P2/m", "property": "electric field gradients and quadrupole couplings", "method": {"name": "r²SCAN+rVV10", "program": "our DFT code", "known_error": "In our tests on 74 crystals, 83 quadrupole couplings of various elements lay typically 10% from the measured ones, and within 25% four times in five, though small ones can be far off."}, "notes": ["The gradients are for atoms at rest. Vzz is the tensor's principal value of largest size. A coupling is the size of eQVzz/h, for the isotope's tabulated quadrupole moment Q (Stone, IAEA, INDC(NDS)-0833, 2021, and for Bi arXiv:2503.19488). A site's number counts its element's sites in the structure's order. The gradients are calculated with harder PAW data than usual, which can change the gradients at elements other than Bi by about a tenth.", "Spin–orbit coupling is left out, which can move the gradients at and beside Bi and Te. In our tests it moved some heavy elements' by next to nothing, and Bi's in Bi₂Se₃ by over half.", "Any hyperfine field from the 4f moments of Er is left out.", "The remaining notes are on the crystal's structure and ground state.", "Er is calculated as trivalent, with its 4f electrons held in the core, so their moment and levels are left out. Its PAW file is pslibrary's, regenerated with an added f projector that was set by agreement with VASP.", "Without spin–orbit coupling, the gap in r²SCAN+rVV10 of a compound of Pb, Bi or Po can be far wider than the real one, as it is in PbTe and Bi₂Te₃.", "With spin–orbit coupling a gap in r²SCAN+rVV10 is usually too narrow, so it needn't be nearer the real one than the gap without.", "The ground state's values with spin–orbit coupling are our DFT code's without it, plus the changes that VASP finds in r²SCAN, since our DFT code can't add it with our PAW files that hold 4f electrons in the core."], "caution": "Some of these results are doubtful; see the notes after them.", "values": {"sites": {"K1": {"Vzz_1e21_V_per_m2": -0.86, "asymmetry": 0.06, "isotope": "39K", "quadrupole_coupling_size_MHz": 1.26, "highest_NQR_line_MHz": 0.628}, "K2": {"Vzz_1e21_V_per_m2": -0.86, "asymmetry": 0.08, "isotope": "39K", "quadrupole_coupling_size_MHz": 1.25, "highest_NQR_line_MHz": 0.624}, "Er": {"Vzz_1e21_V_per_m2": null}, "Bi": {"Vzz_1e21_V_per_m2": 5.73, "asymmetry": 0.41, "Vzz_axis": "at 39° to its shortest bond (to Te)", "isotope": "209Bi", "quadrupole_coupling_size_MHz": 58.5, "highest_NQR_line_MHz": 9.62}, "Te1": {"Vzz_1e21_V_per_m2": 19.9, "asymmetry": 0.09}, "Te2": {"Vzz_1e21_V_per_m2": -20.4, "asymmetry": 0.11}}}, "structure": {"cell": {"a": 7.802, "b": 4.472, "c": 8.506, "beta": 107.55}, "sites": [["K", "1a", 0, 0, 0], ["K", "1e", 0.5, 0.5, 0], ["Er", "1f", 0, 0.5, 0.5], ["Bi", "1g", 0.5, 0, 0.5], ["Te", "2m", 0.2306, 0, 0.7099], ["Te", "2n", 0.2554, 0.5, 0.2868]], "relaxed_in": "r²SCAN+rVV10", "starting_structure": "a calculated one from the Alexandria database"}, "ground_state": {"method": "r²SCAN+rVV10", "program": "our DFT code", "energy_above_hull_meV_per_atom": 4, "magnetic_order_without_4f_moments": "none"}, "notes_on_the_results": {"notes": ["In 10²¹ V/m², Vzz comes out as −1.26 (asymmetry 0.97) at Er. That isn't given as a value, since the 4f electrons are frozen as a round shell, which leaves out their own gradient.", "By Löwdin's projections, Bi's p orbital along the axis of Vzz holds 0.80 electrons, and the two across it 0.83 each on average. These counts move charge from anions to cations, so they compare only between sites with like neighbours, and to about 0.03 electron. In our tests an imbalance of under 0.2 electron followed the gradient poorly.", "Where the asymmetry is near 1, Vzz's sign and axis say little.", "The remaining notes are on the crystal's structure and ground state.", "The ground state's band edges weren't searched for again with spin–orbit coupling, so its gap with that may be too wide."]}, "run_times": {"this_property": ["Our DFT code, r²SCAN+rVV10 single point with electric field gradients (8 atoms, 140 k-points, 800 eV cutoff): 89 s on 4 vCPUs (Intel Xeon).", "Our DFT code, r²SCAN+rVV10 single point (8 atoms, 140 k-points): 57 s on 4 vCPUs (Intel Xeon).", "Together these used 9.7 vCPU-minutes."]}}